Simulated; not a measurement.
{"formula": "Bi2Ru2O7", "space_group": "Fd-3m", "property": "phonon-limited electrical resistivity", "method": {"name": "An attempt at harmonic phonons and their coupling to each spin's electrons by linear response in PBEsol, without spin–orbit coupling", "program": "dft", "known_error": "It leaves out magnons and disorder of the spins, and in our tests it gave 0.24 to 0.79 times the measured resistivities of seven magnets that are ordered at 300 K, and Fe's current a polarisation of 21%, against 77% measured in a film (arXiv:2412.20531)."}, "notes": ["It's in PBEsol since the DFT code's linear response in r²SCAN doesn't take magnets.", "The remaining notes are on the crystal's structure and ground state.", "Without a U, r²SCAN can turn an insulating oxide or halide with moments into a metal.", "The magnetic orders were compared without spin–orbit coupling, which is strong on Ru, and can change which is lowest.", "r²SCAN can give a metal moments that are too large, or that the real one lacks, and can choose the wrong order."], "caution": "The crystal's structure or ground state is in some doubt; see the notes after the results.", "structure": {"origin_choice": 2, "cell": {"a": 10.333}, "sites": [["Bi", "16c", 0, 0, 0], ["Ru", "16d", 0.5, 0.5, 0.5], ["O", "8a", 0.125, 0.125, 0.125], ["O", "48f", 0.4221, 0.125, 0.125]], "relaxed_in": "r²SCAN", "starting_structure": "a calculated one from the Materials Project"}, "values": {"resistivity_300K_microohm_cm": null}, "ground_state": {"method": "r²SCAN", "program": "dft", "energy_above_hull_meV_per_atom": 8, "magnetic_order": "antiferromagnetic"}, "notes_on_the_results": {"notes": ["No value is given. PBEsol loses its moments, so the response would be of another state than the ground state's. Either state may be the real one.", "The remaining notes are on the crystal's structure and ground state.", "One compound that might be among its lowest competing phases, Bi₁₅Ru₁₆O₅₅ (from the Materials Project, space group Cm, with 172 atoms in its primitive cell), went uncalculated, so the energy above the hull may be too low.", "In its magnetic order, a distortion shifts atoms by up to 0.01 Å, which is averaged out in the structure that is given."]}, "run_times": {"this_property": ["PBEsol single point, 3 runs (22 atoms): from 13 s (6×6×6 k-mesh) to 29 s (75 k-points, spin-polarised) on 4 vCPUs (AMD EPYC), summing to 58 s.", "PBEsol single point (22 atoms, 7×7×7 k-mesh, spin-polarised): 20 s on 16 vCPUs (AMD EPYC).", "PBEsol relaxation (22 atoms, 5×5×5 k-mesh, 6 steps): 11 s on 16 vCPUs (AMD EPYC).", "Together these used 12 vCPU-minutes."]}}